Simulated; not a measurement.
{"formula": "Mn5SnBr12", "space_group": "C2/m", "property": "magnetic ordering temperature, exchange couplings and magnons", "method": {"name": "r²SCAN+U+rVV10 (U = 1.7 eV on Mn) fit to collinear orders' energies, with a classical Monte Carlo", "program": "The DFT code and UppASD 6.0.2", "known_error": "On oxides and fluorides with a U it was mostly too low, and came within a quarter of the measured ordering temperature for 7 of 9 in our first test but only 1 of 11 in a second, where it gave 0.1 to 2 times the measured one, and it was far too high for a ferromagnetic iodide."}, "notes": ["These values belong to the calculated collinear order, which may well not be the real one, and another order would have others.", "The couplings are from the energies of collinear orders, with the relaxed crystal held. 25 runs were made, in cells of up to 36 atoms. The k-meshes have 12 to 24 points.", "In a ferrimagnet the Curie–Weiss temperature describes only the susceptibility far above the transition, and says little about the transition itself.", "The Curie–Weiss temperature is much rougher than an ordering temperature, and can have the wrong sign where couplings compete.", "A coupling's neighbours are the number of such pairs that an atom of its first site has, on average.", "With the same couplings, quantum spins S would have mean-field and Curie–Weiss temperatures (S + 1)/S times as large as these classical ones.", "With a U the couplings and magnons may still be too strong. Classical spins order too low, which can hide that in the temperature.", "An element's sites are numbered as they come in the structure.", "The values leave out spin–orbit coupling.", "The remaining notes are on the crystal's structure and ground state.", "In our tests on five chlorides and bromides, the gap in r²SCAN with a U was up to 1.5 eV too narrow.", "r²SCAN+U+rVV10 can choose the wrong magnetic order, or give one to a crystal that really has none."], "caution": "Some of these results are doubtful; see the notes after them.", "values": {"curie_temperature_K": 14, "mean_field_temperature_K": 21, "curie_weiss_temperature_K": 14, "model_keeps_the_order": true, "magnon_bandwidth_meV": 3.4, "mean_spins_with_what_they_induce_μB": {"Mn1": 5.0, "Mn2": 5.0, "Mn3": 5.0}, "chief_couplings": [{"pair": "Mn1–Mn2", "distance_Å": 3.94, "neighbours": 4, "spins": "parallel", "J_meV": 0.96}, {"pair": "Mn1–Mn2", "distance_Å": 3.94, "neighbours": 2, "spins": "parallel", "J_meV": 0.45}, {"pair": "Mn2–Mn2", "distance_Å": 3.94, "neighbours": 2, "spins": "parallel", "J_meV": 0.85}, {"pair": "Mn2–Mn2", "distance_Å": 3.94, "neighbours": 1, "spins": "parallel", "J_meV": 0.61}, {"pair": "Mn3–Mn3", "distance_Å": 3.94, "neighbours": 2, "spins": "parallel", "J_meV": 1.15}, {"pair": "Mn3–Mn3", "distance_Å": 3.94, "neighbours": 1, "spins": "parallel", "J_meV": 0.67}, {"pair": "Mn1–Mn3", "distance_Å": 6.66, "neighbours": 4, "spins": "opposed", "J_meV": -0.11}, {"pair": "Mn2–Mn3", "distance_Å": 6.66, "neighbours": 2, "spins": "opposed", "J_meV": -0.18}, {"pair": "Mn2–Mn3", "distance_Å": 7.73, "neighbours": 2, "spins": "opposed", "J_meV": -0.12}, {"pair": "Mn1–Mn1", "distance_Å": 6.82, "neighbours": 2, "spins": "parallel", "J_meV": 0.78}]}, "structure": {"cell": {"a": 6.822, "b": 11.816, "c": 12.721, "beta": 100.3}, "sites": [["Mn", "2a", 0, 0, 0], ["Mn", "4g", 0, 0.3337, 0], ["Mn", "4h", 0, 0.1667, 0.5], ["Sn", "2d", 0, 0.5, 0.5], ["Br", "4i", 0.179, 0, 0.6269], ["Br", "4i", 0.3737, 0, 0.1198], ["Br", "8j", 0.1276, 0.1664, 0.8821], ["Br", "8j", 0.224, 0.3183, 0.627]], "relaxed_in": "r²SCAN+U+rVV10 (U = 1.7 eV on Mn)", "starting_structure": "a calculated one from the Alexandria database"}, "ground_state": {"method": "r²SCAN+U+rVV10", "program": "dft", "energy_above_hull_meV_per_atom": 17, "magnetic_order": "ferrimagnetic", "kind_of_order_is_decided_in_this_method": false}, "notes_on_the_results": {"notes": ["They are fitted to E = −Σ J e·e over pairs of unit vectors, so a positive J favours parallel spins. There are 16 couplings, out to 7.7 Å, which take in those of longer bonds. Of the couplings, 6 are too small to tell from none, and taken as none. The fit has no separate term for 2 bonds within that reach, the shortest at 7.74 Å, so their couplings are either missing or taken in by others. The fit misses the energies by 0.08 meV per spin, where those energies span 3.6 meV per spin. With only 7 of the couplings it misses by 0.19, so the others may be standing in for something else, and the results are rough.", "All of one atom's couplings add up to: Mn1 +6.71, Mn2 +5.28, Mn3 +3.77 meV. In such a sum each counts as positive where it favours this order. In the model, parallel spins lie 0.65 meV per spin above this order, with the structure held.", "In the model this order is stable against every small turn, so no spiral, canting or other order lies lower.", "The magnons are from linear spin-wave theory without anisotropy, and the long waves' energy doesn't go as the square of their wavevector, so no stiffness is given for them.", "The remaining notes are on the crystal's structure and ground state.", "The magnetic order is undecided, since the lowest states are too close to rank with confidence."]}, "run_times": {"this_property": ["r²SCAN+U+rVV10 single point, 25 runs (spin-polarised): from 8 s (18 atoms, 24 k-points) to 41 s (36 atoms, 12 k-points) on 16 vCPUs, summing to 8.2 min.", "UppASD, classical Heisenberg Monte Carlo temperature scan with the model's ground state and spin waves (5 spins and 25 couplings per cell, supercells of some thousands of spins): 19 s on 16 vCPUs (AMD EPYC).", "Together these used 2.3 vCPU-hours."]}}